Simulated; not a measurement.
{"formula": "CuBSe2", "space_group": "Pna2_1", "property": "point defect", "of": {"defect": "Cr on Cu's site"}, "method": {"name": "DD-RSH-CAM supercell at one k-point, with the atoms held where r²SCAN left them after a search in PBEsol, and corrected for its size", "program": "Our DFT code for the hybrid's energies, with VASP 6.6.1 for the search and the defect's orbitals, our DFT code for the band gap and the permittivities, and pydefect 0.10.1 for the correction", "known_error": "Only four levels of V to Ni in semiconductors were checked, which were 0.5 eV from measured ones on average and up to 1.2. Those checks against measurement, and any on this hybrid's levels in the notes, took its energies from VASP, and weren't repeated with our DFT code's, which are used here."}, "notes": ["Charges from +3 to −1 were calculated, in a supercell of 64 atoms whose images lie 11.3 Å apart. There, at one mean-value k-point, away from Γ, VASP relaxed 28 defect structures with PBEsol, and then, with r²SCAN, the best at each charge that the defect held. A relaxation stops, often at its first step in the second functional, once it is predicted to gain under 4 meV more in the first or 8 meV in the second, and that gain is counted. One that runs out of steps may have up to 50 meV left. The size correction (after Kumagai and Oba) uses a static permittivity of 9.3 to 9.8 by axis.", "Where Cr has a partly filled d or f shell, its levels are less sure, since its structures and spins come from semilocal functionals, and a hybrid too can misplace such a shell.", "Only the nearest neighbours are listed, so longer bonds may be left out.", "The remaining notes are on the crystal's structure and ground state.", "r²SCAN puts Cu's and Ag's filled d levels too high, so such a compound's gap is typically 0.6 to 1.1 eV too narrow, and can close."], "caution": "Some of these results are doubtful; see the notes after them.", "structure": {"cell": {"a": 6.137, "b": 7.381, "c": 5.986}, "sites": [["Cu", "4a", 0.0876, 0.1257, 0], ["B", "4a", 0.0647, 0.6266, 0.0084], ["Se", "4a", 0.0577, 0.6044, 0.6558], ["Se", "4a", 0.1072, 0.144, 0.607]], "relaxed_in": "r²SCAN", "starting_structure": "a calculated one from the Alexandria database"}, "values": {"host_band_gap_eV": 2.87, "stable_charges": [1, 0], "transition_levels": [{"charges": "+1/0", "above_valence_band_eV": 0.92, "below_conduction_band_eV": 1.95}]}, "ground_state": {"method": "r²SCAN", "program": "our DFT code", "energy_above_hull_meV_per_atom": 44, "magnetic_order": "none"}, "notes_on_the_results": {"notes": ["VASP then ran DD-RSH-CAM on four of the defect's structures and on the perfect cell, with the atoms held. Those are the states that were stable in r²SCAN or might become so, with any other spin that lay lowest in PBEsol but that neither of the two could hold, and the hybrid hasn't tested any other charge. The valence-band top is the perfect cell's highest level, moved by r²SCAN's step from its k-point to the true top, and the gap of 2.9 eV is DD-RSH-CAM's by our DFT code. DD-RSH-CAM's share of exact exchange falls from 100% at short range to 12% at long range, which is the inverse of the crystal's electronic permittivity, and is half way between at 0.4 Å. In our tests DD-RSH-CAM gives Cu₂O its measured gap, but makes those of CuCl, CuBr and CuI 0.5 to 0.8 eV too wide. Our DFT code then ran each of VASP's DD-RSH-CAM supercells again, with its own PAW files, starting from VASP's spins, and sought no other spin. The hybrid's energies and forces, the potentials for its size corrections and the perfect cell's levels are all our DFT code's. VASP's runs give only the shapes and heights of the defect's orbitals, which decide whether a state counts, and the atoms' shares of the spin.", "As the Fermi level rises through the gap, the defect's charge goes from +1 to 0. (+1/0) lies 0.92 eV above the valence-band top and 1.95 eV below the conduction-band bottom. No negative state was found to be stable in the gap.", "Counting from the valence-band top, the study from r²SCAN's energies, in HSE06's gap of 2.6 eV, has (+1/0) at 0.67 eV. That puts (+1/0) 1.93 eV below HSE06's conduction-band bottom.", "At a charge of +1, with four unpaired electrons and 95% of the atoms' spin on one Cr, it has 4 Se at 2.42 to 2.54 Å, where Cu had 4 Se at 2.36 to 2.41 Å. At a charge of 0, with five unpaired electrons and 94% of the atoms' spin on one Cr, it has 4 Se at 2.47 to 2.50 Å, where Cu had 4 Se at 2.36 to 2.41 Å.", "In DD-RSH-CAM some of the charge is in a band at a charge of +3 and +2, so those are left out.", "Another form of this crystal is 2 meV per atom lower, so this one may be unstable to a distortion that this supercell can't hold."]}, "run_times": {"this_property": ["Our DFT code, r²SCAN DFPT permittivity and Born charges with their ground state (16 atoms, 72 k-points, further k-points of its own for the field's response): 61 s on 16 vCPUs (AMD EPYC).", "Our DFT code, RPA@r²SCAN dielectric matrix at one q-point with its ground state (16 atoms, 2 k-points, 1,131 empty bands, 150 eV screening cutoff): 30 s on 16 vCPUs (AMD EPYC).", "Our DFT code, DD-RSH-CAM single point (16 atoms, 32 k-points): 1.9 min on 16 vCPUs (AMD EPYC).", "Our DFT code, DD-RSH-CAM's screened stand-in single point with band energies (16 atoms, 32 k-points, bands at 4 k-points): 2.7 min on 16 vCPUs (AMD EPYC).", "Our DFT code, r²SCAN single point (16 atoms, 36 k-points): 13 s on 4 vCPUs (AMD EPYC).", "Our DFT code, HSE06 single point with band energies (16 atoms, 32 k-points, bands at 4 k-points): 2.3 min on 16 vCPUs (AMD EPYC).", "Our DFT code, r²SCAN single point with band energies (16 atoms, 64 k-points, bands at 4 k-points): 21 s on 4 vCPUs (AMD EPYC).", "Our DFT code, r²SCAN DFPT Γ-point phonons, permittivity and Born charges with their ground state (16 atoms, 72 k-points, further k-points of its own for the field's response): 2.1 min on 16 vCPUs (AMD EPYC).", "pydefect, finite-size charge corrections, 37 runs: 2 to 3 s each on 4 vCPUs, summing to 78 s.", "Our DFT code, DD-RSH-CAM single point of a supercell, 5 runs (64 atoms, 1 k-point): from 5.3 min to 28 min (spin-polarised) on 4 vCPUs (Intel Xeon), summing to 85 min.", "Its runs, timed or not, include those on the perfect crystal, and the semilocal search for the defect's structures."]}}